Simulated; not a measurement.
{"formula": "Cs3Tl2AgBr9", "space_group": "P-3m1", "property": "orbital make-up of the electronic states", "method": {"name": "r²SCAN+rVV10, with Löwdin's projections of the states", "program": "our DFT code", "known_error": "In our tests on 61 crystals, our DFT code and VASP agreed within 0.05 eV on a centre and 1 point on a share nine times in ten, but another choice of orbitals often changes a share by 10 to 60% of itself, and typically moves a centre by 0.1 eV, or by 0.3 for an early metal's d and 0.7 for a metal's p."}, "notes": ["Our DFT code projects the states on free atoms' orbitals, made orthogonal by Löwdin's method, and our own script averages over energy, so counts and shares are approximate.", "A shell's centre is the mean energy of the middle 80% of its filled states, over all its element's atoms, and its marks are the means around their 10% and 90% points. Its count includes its share of the bonds, so a formally empty shell has one too.", "Energies are from the Fermi level, and states are counted down to −12 eV, or −17 for Cs 5p, Tl 6s, Tl 6p and Br 4p. A shell may have gaps between its marks, so its centre is a mean and needn't be a level. Weight in a distant band can pull a mark far out, and the centre too.", "Densities of states are of both spins, and are converged to about 5%, except beside narrow peaks and in dips. Those at the Fermi level are averaged over about 0.1 eV, so beside a steep edge they take in its tail.", "The empty d shell of Cs isn't projected on, though those of Ca, Sr and Ba are. So the other atoms' figures take in part of that weight, and can read up to about a fifth higher than they would beside one of those three.", "The rest of the states lies in shells that aren't named, such as most elements' outer s, or in no orbital, as between the atoms. Most metals' empty p shells aren't projected on, so their neighbours' counts and shares take in part of that weight.", "These states are calculated without spin–orbit coupling, which would split Br 4p, Cs 5p and Tl 6p."], "caution": "The crystal's structure or ground state is in some doubt; see the notes after the results.", "structure": {"cell": {"a": 7.89, "c": 9.678}, "sites": [["Cs", "1a", 0, 0, 0], ["Cs", "2d", "1/3", "2/3", 0.3383], ["Tl", "2d", "1/3", "2/3", 0.8223], ["Ag", "1b", 0, 0, 0.5], ["Br", "3e", 0.5, 0, 0], ["Br", "6i", 0.1625, 0.8375, 0.6651]], "relaxed_in": "r²SCAN+rVV10", "starting_structure": "a calculated one from the Alexandria database"}, "values": {"filled_shells": {"Cs 5p": {"electrons_per_atom": 6.0, "centre_eV": -7.88, "lower_mark_eV": -7.9, "upper_mark_eV": -7.8}, "Tl 6s": {"electrons_per_atom": 1.4, "centre_eV": -5.81, "lower_mark_eV": -9.7, "upper_mark_eV": -1.1}, "Tl 6p": {"electrons_per_atom": 1.3, "centre_eV": null, "lower_mark_eV": null, "upper_mark_eV": -2.1}, "Ag 4d": {"electrons_per_atom": 9.8, "centre_eV": -3.44, "lower_mark_eV": -4.5, "upper_mark_eV": -1.6}, "Br 4p": {"electrons_per_atom": 5.5, "centre_eV": -2.45, "lower_mark_eV": -4.5, "upper_mark_eV": -1.5}}, "states_at_the_fermi_level_per_eV_per_atom": 0.089, "mean_states_per_eV_per_atom_in_ranges_from_the_fermi_level": {"−1.5 to 0 eV": 0.23, "−0.3 to 0 eV": 0.077, "0 to 0.3 eV": 0.1, "0 to 1.5 eV": 0.13}, "shares_at_the_fermi_level_percent": {"Br 4p": 52, "Tl 6s": 33, "Tl 6p": 5, "Ag 4d": 4, "the rest": 6}, "states_at_the_fermi_level_per_eV_per_atom_of_its_element": {"Tl 6s": 0.22, "Tl 6p": 0.03, "Ag 4d": 0.06, "Br 4p": 0.077}}, "ground_state": {"method": "r²SCAN+rVV10", "program": "our DFT code", "energy_above_hull_meV_per_atom": 0, "magnetic_order": "none"}, "notes_on_the_results": {"notes": ["Part of Tl 6p lies far down, among the s bands, which pull its lower mark down to −14.9 eV, and can pull its centre too, which comes out at −6.90 eV, so neither is given as a value.", "Within 1.5 eV of the Fermi level the density of states, per eV and atom and averaged over about 0.1 eV, is highest (1.07) at the lower end of that range. Within 1.5 eV of the Fermi level it is lowest (0.004) at the upper end of that range.", "The remaining notes are on the crystal's structure and ground state.", "In our runs, under 1% of the halogen-rich crystals that began from a measured structure were metals without moments. So the real crystal may distort, split its valences or take moments, and have a gap, though HSE06 seldom opened one in such a metal's own structure."]}, "run_times": {"this_property": ["Our DFT code, r²SCAN+rVV10 single point with density of states (15 atoms, 100 k-points, 700-point k-mesh for the density of states): 33 s on 16 vCPUs (AMD EPYC)."]}}